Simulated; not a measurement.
{"title": "The binding of Al–C pairs in Ir", "host": {"structure": "face-centred cubic", "space_group": "Fm-3m (225)", "sites_in_the_supercell": 108, "its_shortest_side_Å": 11.6}, "method": "Plane-wave PAW DFT in VASP 6.6.1, at 0 K and with no zero-point energy, in one periodic supercell of the ideal crystal. The learned potential PET-MAD proposed starts, and r²SCAN relaxed them. PBEsol and RPBE are single points on those structures, scaled to each one's own volume, and might themselves prefer others. All three share r²SCAN's corrections for a denser k-mesh and for elastic images. Relaxations were at a fixed lattice, at 420 eV on a 2×2×2 shifted mesh. The pairs' began shaken, and any symmetry that they nearly ended with was then made exact. The guests' values are from final single points at 500 eV, on a 4×4×4 shifted mesh, with Gaussian smearing of 0.2 eV extrapolated to none. The denser mesh is 6×6×6 shifted, with r²SCAN's density held, so VASP warns of its stress and forces, which aren't used. The potential relaxed 33 placings of the pair, and r²SCAN 3 of those: the nearest few, and the potential's lowest. So a lower form, or a bound one further apart, can have been missed. Sites are compared without the correction for images, with a replaced atom going to the bulk. No run with a guest had spin.", "definitions": "A binding energy is the total energy of the two lone guests' cells, less that of the pair's cell and the perfect one, so it's positive where they attract. It's corrected for each cell's elastic energy with its periodic images, by point dipoles in an anisotropic continuum, from r²SCAN's stresses and stiffness in all three methods. Each guest is on the site that r²SCAN found lowest for it alone, of those listed as tried, and may shift in a pair. Only the lowest place of each sort is given, and another, such as a second kind of void, can lie within 0.03 eV. The host lacks only the atoms that the guests replace. No further vacancy, antisite or third guest takes part, and nothing precipitates, though any of those may lie far lower. Spins are collinear, with no spin–orbit coupling. A relaxation volume is that by which the free crystal would swell, and a moment is that in the atom's own sphere. A guest's neighbours are the host's atoms up to 0.35 Å beyond its nearest. A lone guest's offset of under 0.1 Å from its site may only be left from a shaken start.", "lab_check": "Pairs of a substitutional and an interstitial guest missed our mark against measurements. For O with Ti, V and Ta in Nb, r²SCAN binds too weakly by 0.19, 0.14 and 0.24 eV (27, 25 and 80%), so its mean error is 37% of their mean binding, where the mark was 30%. The signs and the order are right. Those measurements (Lauf and Altstetter, Acta Metall. 27, 1979) rest on a model of trapping in alloys of a few per cent. No other host, and no interstitial but O, was checked.", "known_errors": "The cell's size is probably the largest error. Going from 108 to 256 atoms moved r²SCAN's binding energy of the closest pair by 0.004 eV (2%) for Al–Al in Cu and 0.005 (10%) for Cu–Cu in Al, but by 0.08 (48%) for Ti–O in Al, whose greatest fell by 0.06 (60%). So one of under about 0.1 eV may be the cell's, even where the methods agree. Relaxing at the coarser settings can leave 0.02 eV, which is 20% of a weak binding of 0.1 eV. In five cases, denser meshes moved r²SCAN's by up to 0.024 eV (at most 14% of a case's largest), and the other two methods', with the shared correction, by up to 0.04 (at most 42%). In two, a higher cutoff with harder datasets moved them by up to 0.008 eV (5%). Those tests moved a lone guest's relaxation volume by up to 1.3 Å³ (20%). A harder search with the same potential, from another seed, found no lower pair in 6 of 6 cases. All these tests were in Al or Cu, but for one of the self-consistent mesh in Mo. Halving the smearing moves a binding energy by 0.005 eV on average (5% of a weak one), and by up to 0.025. No second code has repeated these values.", "host's_volume_per_atom_Å³": {"r²SCAN": 14.3, "PBEsol": 14.09, "RPBE": 14.69}, "lone_guests_in_r²SCAN": {"Al": {"site": "in place of Ir", "neighbours_Å": "12 Ir at 2.71", "off_its_site_Å": 0.0, "Bader_charge": 2.24, "relaxation_volume_Å³": -0.8, "principal_elastic_dipoles_eV": [-2.0, -2.0, -2.0]}, "C": {"site": "between the sites", "other_sites_tried_eV_above_it": {"off-centre in a vacancy of Ir": 0.56}, "neighbours_Å": "6 Ir at 2.03", "Bader_charge": -0.61, "relaxation_volume_Å³": 8.3, "principal_elastic_dipoles_eV": [19.7, 19.7, 19.7]}}, "pairs": [{"distance_Å": 2.18, "binding_energy_eV": {"r²SCAN": 0.035, "PBEsol": 0.019, "RPBE": 0.005}, "of_which_the_corrections_eV": {"for_images": -0.006, "to_the_densest_mesh": 0.004}, "r²SCAN": {"shared_neighbours": 4, "change_in_relaxation_volume_Å³": -0.4, "host's_largest_move_Å": 0.12, "Al": {"neighbours_Å": "4 Ir at 2.60, 4 Ir at 2.74, 4 Ir at 2.91", "off_its_site_Å": 0.19, "Bader_charge": 2.26}, "C": {"neighbours_Å": "1 Ir at 1.99, 4 Ir at 2.02", "Bader_charge": -0.86}}}, {"distance_Å": 3.4, "binding_energy_eV": {"r²SCAN": 0.172, "PBEsol": 0.17, "RPBE": 0.166}, "of_which_the_corrections_eV": {"for_images": -0.005, "to_the_densest_mesh": 0.011}, "r²SCAN": {"shared_neighbours": 3, "change_in_relaxation_volume_Å³": 0.0, "host's_largest_move_Å": 0.11, "Al": {"neighbours_Å": "3 Ir at 2.68, 9 Ir at 2.73", "off_its_site_Å": 0.05, "Bader_charge": 2.24}, "C": {"neighbours_Å": "6 Ir at 2.03", "Bader_charge": -0.61}}}, {"distance_Å": 4.33, "binding_energy_eV": {"r²SCAN": 0.084, "PBEsol": 0.067, "RPBE": 0.066}, "of_which_the_corrections_eV": {"for_images": -0.006, "to_the_densest_mesh": 0.0}, "r²SCAN": {"shared_neighbours": 1, "change_in_relaxation_volume_Å³": -0.1, "host's_largest_move_Å": 0.13, "Al": {"neighbours_Å": "1 Ir at 2.64, 1 Ir at 2.68, 4 Ir at 2.70, 1 Ir at 2.71, 1 Ir at 2.72, 2 Ir at 2.73, 2 Ir at 2.74", "off_its_site_Å": 0.03, "Bader_charge": 2.25}, "C": {"neighbours_Å": "2 Ir at 2.03, 3 Ir at 2.04, 1 Ir at 2.05", "Bader_charge": -0.61}}}], "greatest_binding_energy_of_these_eV": {"r²SCAN": 0.172, "PBEsol": 0.17, "RPBE": 0.166}, "the_methods'_agreement": {"the_closest_form": "attracts in r²SCAN; is within 0.02 eV of no binding in PBEsol and RPBE", "each_method's_lowest_form": "attracts in r²SCAN, PBEsol and RPBE", "methods_that_prefer_another_form_than_r²SCAN's_by_over_0.02_eV": "none"}, "pairing_constant": {"about": "The number of pairs over the product of the lone guests' numbers, all three counted per host atom, in a dilute solution at equilibrium. It's summed over the listed forms that bind, each by its number of orientations, and has no vibrational or magnetic entropy, so it's good only to an order of magnitude at best. It's less sure where a lone guest rattles on its site, as F does in Cu, whose 24 orientations could as well count as one. The guests may not move fast enough to reach it.", "log10_at_100_°C": {"r²SCAN": 3.3, "PBEsol": 3.3, "RPBE": 3.2}, "log10_at_400_°C": {"r²SCAN": 2.4, "PBEsol": 2.4, "RPBE": 2.3}}, "atoms_near_r²SCAN's_lowest_pair_Å": "Al 0.00 0.00 0.00; C 1.96 1.96 1.96; Ir -0.07 1.93 1.93; Ir 1.93 1.93 -0.07; Ir 1.93 -0.07 1.93; Ir 3.99 1.95 1.95; Ir 1.95 3.99 1.95; Ir 1.95 1.95 3.99; Ir -1.89 -1.89 0.03; Ir -1.89 0.03 -1.89; Ir 0.03 -1.89 -1.89; Ir -1.90 1.95 0.01; Ir -1.90 0.01 1.95; Ir 0.01 -1.90 1.95; Ir 0.01 1.95 -1.90; Ir 1.95 -1.90 0.01; Ir 1.95 0.01 -1.90; Ir 3.91 3.91 3.91; Ir 0.00 3.90 0.00; Ir 0.00 0.00 3.90; Ir 3.90 0.00 0.00; Ir 0.00 3.91 3.91; Ir 3.91 3.91 0.00; Ir 3.91 0.00 3.91", "doubts": ["Some of these results are doubtful; see the notes after them."], "notes_on_the_results": {"doubts": ["r²SCAN's binding energy is still +0.08 eV in the farthest form, so further shells, and the guests' periodic images, may matter too."]}, "run_times": ["a reference's energy against its size, by r²SCAN in VASP (1 atoms): 72 s on 32 vCPUs (AMD EPYC).", "a reference's energy against its size, by PBEsol in VASP (1 atoms): 39 s on 32 vCPUs (AMD EPYC).", "a reference's energy against its size, by RPBE in VASP (1 atoms): 39 s on 32 vCPUs (AMD EPYC).", "a relaxation by r²SCAN at the quick settings, in VASP, 9 runs (108 to 109 atoms): 676 to 2,522 s each on 32 vCPUs (AMD EPYC, Intel Xeon).", "the strained host, for its stiffness, by r²SCAN in VASP, 6 runs (1 atoms): 313 to 358 s each on 32 vCPUs (AMD EPYC, Intel Xeon).", "tests of the perfect cell for a distortion and a moment, by r²SCAN in VASP (108 atoms): 4,508 s on 32 vCPUs (AMD EPYC).", "a single point by r²SCAN at the final settings, and on a denser mesh with its density held, in VASP, 7 runs (108 to 109 atoms): 1,777 to 8,269 s each on 32 vCPUs (AMD EPYC, Intel Xeon).", "a search with the learned potential PET-MAD, 6 runs: 23 to 138 s each on 8 vCPUs (AMD EPYC, Intel Xeon).", "a single point by PBEsol at the final settings, in VASP, 6 runs (108 to 109 atoms): 328 to 1,815 s each on 32 vCPUs (AMD EPYC, Intel Xeon).", "a single point by RPBE at the final settings, in VASP, 6 runs (108 to 109 atoms): 547 to 2,409 s each on 32 vCPUs (AMD EPYC, Intel Xeon)."]}